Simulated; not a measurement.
{"formula": "LiPbP", "space_group": "R-3m", "property": "spin–orbit splittings at the band edges", "method": {"name": "r²SCAN with spin–orbit coupling", "program": "dft", "known_error": "In our tests on 11 semiconductors with no atom heavier than tellurium, r²SCAN's split-off energies were typically 5% under the measured ones (in Carrier and Wei, arXiv:cond-mat/0403409), while its gaps are usually too narrow, and its spin splittings have had only one test against measurement (Sakano et al., arXiv:1205.3005)."}, "notes": ["The bands, and so the gap, were made self-consistent with spin–orbit coupling, with no atom moved.", "The crystal has an inversion, which with time reversal keeps every level twofold, so no band's spins are split.", "The remaining notes are on the crystal's structure and ground state.", "Without spin–orbit coupling, the gap in r²SCAN+rVV10 of a compound of Pb, Bi or Po can be far wider than the real one, as it is in PbTe and Bi₂Te₃."], "values": {"r²SCAN_gap_without_the_coupling_eV": 0.29, "r²SCAN_gap_with_the_coupling_eV": 0.2, "valence_top_at": "Γ", "conduction_bottom_at": "Γ", "valence_spin_splitting_meV": 0, "valence_spin_splitting_coefficient_α_eV_Å": 0, "conduction_spin_splitting_meV": 0, "conduction_spin_splitting_coefficient_α_eV_Å": 0}, "structure": {"cell": {"a": 4.13, "c": 27.668}, "sites": [["Li", "6c", 0, 0, 0.1962], ["Pb", "6c", 0, 0, 0.3847], ["P", "6c", 0, 0, 0.1034]], "relaxed_in": "r²SCAN+rVV10", "starting_structure": "a guess, made by putting other elements into another crystal's structure, and relaxing or resizing it with learned potentials"}, "ground_state": {"method": "r²SCAN+rVV10", "program": "dft", "energy_above_hull_meV_per_atom": 0, "magnetic_order": "none"}, "notes_on_the_results": {"notes": ["Without the coupling, neither edge is a threefold level that lies clear of the other bands, so no split-off energy is given."]}, "run_times": {"this_property": ["r²SCAN single point, 2 runs (6 atoms): 4 s (338 k-points) and 6 s (100 k-points) on 4 vCPUs (Intel Xeon).", "r²SCAN single point with band energies, 3 runs (6 atoms, 200 k-points): from 7 s (bands at 105 k-points) to 8 s (bands at 33 k-points) on 4 vCPUs (Intel Xeon), summing to 22 s.", "r²SCAN+SOC single point with band energies (6 atoms, 121 k-points, with a search for the band edges over many further k-points): 5 s on 16 vCPUs (Intel Xeon).", "Together these used 3.5 vCPU-minutes."]}}